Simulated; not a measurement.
{"formula": "MgPSe2S", "space_group": "C2/m", "property": "Seebeck coefficient against doping and temperature", "of": {"carriers": "holes"}, "method": {"name": "Boltzmann equation at a constant relaxation time, on HSE06's bands with spin–orbit coupling, as our own script fitted them to its levels and r²SCAN's", "program": "The DFT code and BoltzTraP2 26.3.1", "known_error": "In our only tests with gaps over 1 eV in r²SCAN, on three oxides and TiCoSb, whose gaps reach 2.2 eV, it fell short of all 14 measured coefficients, typically by a third."}, "notes": ["BoltzTraP2 interpolated the bands from 414 k-points that symmetry leaves distinct, and misses further points near the edges by about 1 meV.", "Each mass is that of one parabolic band with as many holes and the same conductivity or Seebeck coefficient.", "The values without an axis are for grains of all orientations side by side. In so low a symmetry the axes are the conductivity's principal ones, which are found anew at each doping and temperature.", "While one sign of carrier conducts, the coefficient depends on how the relaxation time changes with energy, and not on its length. The second set of values has scattering in proportion to the density of states, which in doped crystals missed measurements by more, nearly always falling short, and sometimes had the wrong sign.", "The highest power factor is sought among the dopings of 10¹⁷ to 10²¹ per cm³ that give the coefficient the carriers' own sign, and leave the Fermi level within 0.5 eV of the gap.", "Doping only moves the Fermi level in the static crystal's bands, which is crude at 10²¹ per cm³. Phonon drag and polarons are left out, and whether the crystal can be so doped or so heated isn't calculated.", "The remaining notes are on the crystal's structure and ground state.", "The gap in r²SCAN+rVV10 is typically 20 to 30% too narrow, by our tests."], "values": {"net_doping_per_cm3": [1e+18, 1e+19, 1e+20, 1e+21], "seebeck_coefficient_microvolt_per_K": {"300 K": [579, 382, 191, 46], "600 K": [657, 459, 263, 85], "900 K": [702, 503, 306, 120]}, "seebeck_coefficient_with_scattering_by_density_of_states_microvolt_per_K": {"300 K": [529, 333, 153, 14], "600 K": [612, 414, 219, 40], "900 K": [654, 456, 259, 68]}, "seebeck_coefficient_by_axis_microvolt_per_K": {"best conducting": {"300 K": [582, 385, 194, 46], "600 K": [658, 460, 263, 83], "900 K": [699, 500, 303, 114]}, "second": {"300 K": [572, 375, 186, 48], "600 K": [654, 456, 261, 91], "900 K": [704, 506, 309, 129]}, "third": {"300 K": [588, 391, 198, 37], "600 K": [661, 463, 265, 79], "900 K": [706, 508, 311, 126]}}, "conductivity_over_relaxation_time_1e18_per_ohm_m_s": {"300 K": [0.029, 0.29, 2.8, 22], "600 K": [0.025, 0.25, 2.5, 19], "900 K": [0.021, 0.2, 2.0, 16]}, "conductivity_over_relaxation_time_by_axis_1e18_per_ohm_m_s": {"best conducting": {"300 K": [0.046, 0.46, 4.5, 36], "600 K": [0.041, 0.4, 4.0, 31], "900 K": [0.033, 0.33, 3.2, 26]}, "second": {"300 K": [0.031, 0.31, 3.0, 23], "600 K": [0.026, 0.26, 2.5, 20], "900 K": [0.021, 0.21, 2.1, 17]}, "third": {"300 K": [0.0094, 0.094, 0.95, 7.6], "600 K": [0.0086, 0.086, 0.85, 6.5], "900 K": [0.0072, 0.072, 0.7, 5.5]}}, "fermi_level_below_the_valence_band_top_eV": {"300 K": [-0.11, -0.05, 0.02, 0.17], "600 K": [-0.28, -0.16, -0.03, 0.15], "900 K": [-0.47, -0.29, -0.11, 0.12]}, "conductivity_mass_in_electron_masses": {"300 K": [0.97, 0.98, 1.0, 1.3], "600 K": [1.1, 1.1, 1.1, 1.5], "900 K": [1.4, 1.4, 1.4, 1.8]}, "seebeck_mass_in_electron_masses": {"300 K": [1.9, 1.9, 1.9, 1.5], "600 K": [1.8, 1.8, 1.8, 1.5], "900 K": [1.7, 1.7, 1.7, 1.5]}, "highest_power_factor_over_relaxation_time_1e10_W_per_m_K2_s": {"300 K": 11, "600 K": 21, "900 K": 27}, "doping_at_that_power_factor_per_cm3": {"300 K": 2e+20, "600 K": 3e+20, "900 K": 5e+20}, "seebeck_coefficient_at_that_power_factor_microvolt_per_K": {"300 K": 156, "600 K": 172, "900 K": 179}, "gap_of_these_bands_eV": 3.11}, "structure": {"cell": {"a": 6.226, "b": 10.993, "c": 6.979, "beta": 105.9}, "sites": [["Mg", "4g", 0, 0.1645, 0], ["P", "4i", 0.4583, 0, 0.8356], ["Se", "8j", 0.2405, 0.3353, 0.259], ["S", "4i", 0.2449, 0, 0.2342]], "relaxed_in": "r²SCAN+rVV10", "starting_structure": "a calculated one, made by putting other elements into a structure from the Materials Project or the Crystallography Open Database and relaxing it with the learned potential PET-OMat"}, "ground_state": {"method": "r²SCAN+rVV10", "program": "dft", "energy_above_hull_meV_per_atom": 3, "magnetic_order": "none"}, "notes_on_the_results": {"notes": ["The bands are r²SCAN's, corrected by a fit to HSE06's own levels at 40 k-points. Near the edges the fit misses a point that is left out of it by about 5 meV, on average.", "The bands have a gap of 3.11 eV, against a gap of 2.54 eV in r²SCAN with spin–orbit coupling.", "Within 0.3 eV of their top, the valence bands have maxima at a point near k = (0.28, 1, −0.27) (2 valleys). Here k is in the reciprocal axes of the conventional cell. Valleys with a barrier of under 15 meV between them count as one."]}, "run_times": {"this_property": ["r²SCAN single point, 2 runs (10 atoms): 6 s (45 k-points) and 16 s (180 k-points) on 4 vCPUs (AMD EPYC).", "r²SCAN single point with band energies, 5 runs (10 atoms, 45 k-points): from 6 s (bands at 10 k-points) to 18 s (bands at 70 k-points) on 4 vCPUs (AMD EPYC), summing to 64 s.", "r²SCAN+SOC single point with band energies, 8 runs (10 atoms, 45 k-points): from 9 s (bands at 12 k-points) to 32 s (bands at 109 k-points) on 16 vCPUs (AMD EPYC), summing to 2.7 min.", "Gaussian-process model of a hybrid's correction to the bands, 3 runs: 2 s each on 4 vCPUs (AMD EPYC), summing to 6 s.", "HSE06+SOC single point with band energies, 2 runs (10 atoms, 3×3×3 k-mesh, light settings): 69 s (bands at 12 k-points) and 98 s (bands at 18 k-points) on 16 vCPUs (AMD EPYC).", "BoltzTraP2, band interpolation and Boltzmann transport (10 atoms, 9 bands, 414 irreducible k-points): 5 s on 4 vCPUs (AMD EPYC).", "BoltzTraP2, band interpolation and search for valleys (10 atoms, 9 bands, 414 irreducible k-points): 3 s on 4 vCPUs (AMD EPYC).", "Together these used 95 vCPU-minutes."]}}